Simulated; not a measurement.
{"formula": "LaCo2Ga2B", "space_group": "P4/mmm", "property": "magnetic ground state among collinear orders", "method": {"name": "r²SCAN", "program": "dft", "known_error": "On metals of V to Ni other than oxides and halides in our tests, it told rightly whether a magnet has a net moment or is an antiferromagnet in 82 of 96, made strong magnets' net moments 14% too large on average, and gave moments to 13 of 22 that have no magnetic order. Its competing phases and elements may have used any of our builds. Put on one zero, their energies agreed within 0.13 meV per atom in nine of ten, but about one magnetic run in fifty ended in another state."}, "notes": ["The moments are spins alone, and a site's is that within a sphere whose radius is about 0.4 of its atom's shortest bond.", "The polarisation is averaged over about 0.1 eV.", "Moments that are too large can reverse the polarisation's sign, as they do in iron.", "r²SCAN puts the magnetic metals Cr, Fe and Co too low in energy beside many of their compounds, so one that has been made can seem unstable, most of all where that element is among its competing phases.", "In our tests r²SCAN made most magnetic metals' net moments too large, a few by over half. A weak moment can be several times too large, and even a large one may not be real."], "caution": "Some of these results are doubtful; see the notes after them.", "values": {"magnetic_order": "ferromagnetic", "kind_of_order_is_decided_in_this_method": true, "net_moment_μB_per_formula_unit": 1.81, "magnetisation_T": 0.23, "site_moments_μB": {"La": 0.04, "Co": 0.91, "B": -0.04}, "spin_polarisation_at_fermi_level_percent": 51, "list_of_orders": [{"order": "parallel spins", "energy_meV_per_magnetic_atom": 0}, {"order": "spins opposed in none of the Co–Co pairs at 2.83 Å, none at 4.01 Å and all at 5.65 Å", "energy_meV_per_magnetic_atom": 8.7}, {"order": "spins opposed in 1/4 of the Co–Co pairs at 2.83 Å, half at 4.01 Å and none at 5.65 Å", "energy_meV_per_magnetic_atom": 53}, {"order": "spins opposed in half of the Co–Co pairs at 2.83 Å, all at 4.01 Å and none at 5.65 Å", "energy_meV_per_magnetic_atom": 78}, {"order": "spins opposed in all of the Co–Co pairs at 2.83 Å, none at 4.01 Å and none at 5.65 Å", "energy_meV_per_magnetic_atom": 140}]}, "structure": {"cell": {"a": 4.009, "c": 5.648}, "sites": [["La", "1a", 0, 0, 0], ["Co", "2e", 0, 0.5, 0.5], ["Ga", "2h", 0.5, 0.5, 0.2493], ["B", "1b", 0, 0, 0.5]], "relaxed_in": "r²SCAN", "starting_structure": "a calculated one from the Alexandria database"}, "ground_state": {"method": "r²SCAN", "program": "dft", "energy_above_hull_meV_per_atom": 81}, "notes_on_the_results": {"notes": ["By their coarse meshes of k-points, the list's energies can be several meV off.", "This is the lowest state found from ten collinear starts. The list's distances and energies, per Co, are from rougher runs with fewer k-points, on the structure relaxed from parallel spins. With the two compared states relaxed and with the full k-points, the best other state lies 7.3 meV per Co higher. The list leaves out further states, from +87 up."]}}